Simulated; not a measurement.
{"formula": "CoBr3", "space_group": "C2/m", "property": "magnetic ordering temperature, exchange couplings and magnons", "method": {"name": "r²SCAN linear response, with a classical Monte Carlo", "program": "The DFT code and UppASD 6.0.2"}, "notes": ["These values belong to the calculated collinear order, which may well not be the real one, and another order would have others.", "The spins are turned slightly, with all the electrons free to relax, and the energy is mapped on E = −Σ J e·e over pairs of unit vectors, so a positive J favours parallel spins.", "The response leaves out the U with which the crystal was relaxed.", "The model leaves out anisotropy, which can hold a collinear order against a small gain.", "The Curie–Weiss temperature is much rougher than an ordering temperature, and can have the wrong sign where couplings compete.", "A coupling's neighbours are the number of such pairs that an atom of its first site has, on average.", "The remaining notes are on the crystal's structure and ground state.", "r²SCAN+U+rVV10 can choose the wrong magnetic order, or give one to a crystal that really has none."], "caution": "Some of these results are doubtful; see the notes after them.", "values": {"curie_temperature_K": null, "mean_field_temperature_K": null, "curie_weiss_temperature_K": 105, "model_keeps_the_order": false, "magnon_bandwidth_meV": null, "mean_spins_with_what_they_induce_μB": {"Co": 2.0}, "chief_couplings": [{"pair": "Co–Co", "distance_Å": 3.63, "neighbours": 2, "J_meV": -1.8}, {"pair": "Co–Co", "distance_Å": 3.65, "neighbours": 1, "J_meV": -1.89}, {"pair": "Co–Co", "distance_Å": 6.34, "neighbours": 4, "J_meV": -0.96}, {"pair": "Co–Co", "distance_Å": 7.18, "neighbours": 2, "J_meV": 4.12}, {"pair": "Co–Co", "distance_Å": 7.3, "neighbours": 2, "J_meV": 6.4}, {"pair": "Co–Co", "distance_Å": 8.15, "neighbours": 4, "J_meV": 1.64}, {"pair": "Co–Co", "distance_Å": 8.17, "neighbours": 2, "J_meV": 2.21}]}, "structure": {"cell": {"a": 6.241, "b": 11.03, "c": 6.319, "beta": 110.23}, "sites": [["Co", "4g", 0, 0.1656, 0], ["Br", "4i", 0.2263, 0, 0.2527], ["Br", "8j", 0.2456, 0.1748, 0.7574]], "relaxed_in": "r²SCAN+U+rVV10 (U = 2.3 eV on Co)", "starting_structure": "a calculated one from the Open Quantum Materials Database"}, "ground_state": {"method": "r²SCAN+U+rVV10", "program": "dft", "energy_above_hull_meV_per_atom": 151, "magnetic_order": "ferromagnetic", "kind_of_order_is_decided_in_this_method": false}, "notes_on_the_results": {"notes": ["An oxide or a halide without a gap is often a false metal, whose couplings can be far from the real crystal's.", "In this calculation it is a metal.", "All of one atom's couplings add up to: Co +27.2 meV. The model fades them out between 12 and 24 Å, and each sum is of the faded ones, though the chief couplings are given whole. Couplings that aren't listed change these sums markedly.", "Cooled in UppASD, the model ends in a spiral with a period of about 7.2 Å, 0.72 meV per spin below this order. That gain is 5.1% of the cooled state's energy. In that state the Co–Co pairs at 6.32 Å that are parallel in this order have a mean cosine of −0.87, and the Co–Co pairs at 8.06 Å that are parallel in this order have a mean cosine of −0.87.", "In a classical Monte Carlo (UppASD) the cooled state orders at 69 K, against 111 K in mean field. Since that state isn't the collinear order that was calculated, neither of its temperatures is given as a value. Couplings from small turns may not hold so far from the calculated order, so they suggest only that turning some spins would lower it.", "The response is on a k-mesh of 504 points, with a smearing of 0.1 eV.", "A metal's distant couplings converge slowly. In our test on 142 metals of up to 16 atoms, by the force theorem, a k-mesh 1.5 times as fine, with the couplings faded out by 36 Å, changed the mean-field temperature by a median 1%. It changed those stiffnesses and magnon speeds that we would give as values by a median 3%, and one in ten by over 14%, and it reversed the order's stability against small turns in 9 of the metals.", "The remaining notes are on the crystal's structure and ground state.", "The crystal's relaxation began in space group P-1 with 8 atoms in the primitive cell, and ended within 0.03 Å of the higher symmetry of space group C2/m.", "The magnetic order is undecided, since the lowest states are too close to rank with confidence.", "The crystal comes out as a metal with its U, which suits insulators: a U favours moments, and an order of charges or orbitals that would open a gap can be missed."]}, "run_times": {"this_property": ["r²SCAN single point (8 atoms, 100 k-points, spin-polarised, light settings): 23 s on 16 vCPUs (Intel Xeon).", "r²SCAN single point with exchange couplings (8 atoms, 504 k-points, spin-polarised): 13 min on 8 vCPUs (Intel Xeon).", "UppASD, classical Heisenberg Monte Carlo temperature scan with the model's ground state (2 spins and 554 couplings per cell, supercells of some thousands of spins): 2.1 min on 2 vCPUs (AMD EPYC).", "Together these used 1.8 vCPU-hours."]}}